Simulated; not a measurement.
{"formula": "AgCu2PdF8", "space_group": "C2/m", "property": "a calculation that gave no result", "of": {"calculation": "magnetocrystalline anisotropy", "settings": {"functional": "r2SCAN", "self-consistent": false}}, "method": {"name": "magnetocrystalline anisotropy, for the crystal as relaxed in r²SCAN+U (U = 3 eV on Cu)", "program": "dft"}, "notes": ["The remaining notes are on the crystal's structure and ground state.", "r²SCAN+U can choose the wrong magnetic order, or give one to a crystal that really has none."], "caution": "The crystal's structure or ground state is in some doubt; see the notes after the results.", "structure": {"cell": {"a": 6.781, "b": 6.603, "c": 6.959, "beta": 95.63}, "sites": [["Ag", "2a", 0, 0, 0], ["Cu", "4i", 0.5052, 0, 0.7422], ["Pd", "2c", 0, 0, 0.5], ["F", "4i", 0.3116, 0, 0.5215], ["F", "4i", 0.3111, 0, 0.0287], ["F", "8j", 0.0059, 0.2126, 0.7362]], "relaxed_in": "r²SCAN+U (U = 3 eV on Cu)", "starting_structure": "a calculated one from the Alexandria database"}, "ground_state": {"method": "r²SCAN+U", "program": "dft", "energy_above_hull_meV_per_atom": 50, "magnetic_order": "ferrimagnetic"}, "notes_on_the_results": {"notes": ["The anisotropy is not settled, since the spins' response to spin–orbit coupling could not be solved.", "The remaining notes are on the crystal's structure and ground state.", "The ground state's Fermi level lies about 0.4 eV below a gap of about 1.4 eV, with 1 hole between them for every 12 atoms.", "The crystal comes out as a metal with its U, which suits insulators: a U favours moments, and an order of charges or orbitals that would open a gap can be missed."]}, "run_times": {"this_calculation": ["r²SCAN single point with force-theorem magnetic anisotropy, stopped by an error (12 atoms, 256 k-points, spin-polarised): 44 s on 16 vCPUs (AMD EPYC)."]}}